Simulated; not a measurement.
{"material": "amorphous Hf₅₃W₂₈Ge₁₂Ti₇ oxide", "nominal_atomic_percent": {"Ge": 3.66, "Hf": 16.16, "O": 69.51, "Ti": 2.13, "W": 8.54}, "how_its_cells_were_made": "The learned potential PET-MAD-S 1.6 cooled 6 melts of about 100 atoms (starting temperature 4300 to 4500 K) at 95 to 99 K/ps, with its pressure corrected to DFT's, to 45% of their starting temperature, and then to 300 K in a few ps. VASP, in r²SCAN+rVV10 without spin, then relaxed each glass's atoms and volume at 0 K. Springs kept the hot anions from pairing. So fast a quench leaves more disorder than a real glass has, and the composition may really crystallise or unmix.", "cell": "Number 5 of 6. One cell's values scatter about the glass's.", "atoms_in_the_cell": {"Ge": 3, "Hf": 16, "O": 68, "Ti": 3, "W": 8}, "structure": {"method": "A learned potential's quench, last relaxed in r²SCAN+rVV10 by our DFT code.", "cubic_cell_side_angstrom": 11.187, "positions_angstrom": {"Ge": [[10.09, 11.15, 5.15], [7.0, 3.57, 9.41], [7.46, 6.35, 11.14]], "Hf": [[4.86, 1.69, 3.22], [0.68, 5.99, 2.34], [2.65, 5.22, 8.39], [4.06, 3.47, 0.1], [10.71, 7.91, 4.87], [7.2, 3.91, 4.11], [3.02, 8.19, 9.55], [0.04, 7.09, 8.67], [8.18, 6.72, 2.94], [5.12, 7.16, 4.85], [9.65, 0.63, 1.84], [5.62, 6.45, 8.29], [4.03, 3.61, 5.95], [4.7, 10.25, 5.03], [6.69, 1.45, 6.74], [9.56, 4.25, 0.88]], "O": [[8.0, 8.92, 0.15], [4.63, 8.39, 8.16], [6.27, 10.2, 6.74], [2.71, 3.71, 9.78], [8.48, 5.17, 5.55], [10.41, 10.28, 0.69], [6.32, 8.98, 4.56], [6.94, 7.11, 9.69], [9.77, 8.05, 9.97], [8.88, 10.74, 9.34], [9.51, 0.8, 3.77], [1.7, 4.72, 3.68], [6.81, 2.37, 2.82], [7.75, 0.14, 1.36], [9.6, 5.56, 8.07], [10.63, 3.12, 10.71], [5.61, 0.77, 8.46], [1.29, 7.18, 4.2], [6.62, 5.97, 4.0], [6.49, 6.76, 1.34], [3.78, 10.75, 6.83], [3.81, 5.61, 4.87], [1.13, 8.2, 9.95], [5.19, 3.5, 4.35], [2.6, 2.15, 6.13], [6.37, 7.35, 6.53], [0.46, 1.38, 1.99], [6.34, 9.73, 9.37], [7.9, 4.65, 10.7], [0.12, 5.39, 0.45], [5.7, 0.96, 5.07], [8.07, 2.76, 8.15], [8.91, 2.36, 1.27], [7.07, 4.92, 8.02], [5.36, 4.05, 9.84], [0.6, 2.48, 4.47], [10.17, 6.46, 3.44], [9.03, 8.59, 2.35], [1.88, 4.49, 6.49], [2.07, 7.08, 7.92], [10.92, 7.56, 6.74], [0.98, 2.35, 8.29], [11.06, 0.8, 6.37], [5.38, 2.82, 7.05], [0.76, 5.25, 9.17], [0.18, 7.8, 1.4], [7.08, 2.13, 10.46], [4.98, 1.98, 1.11], [4.67, 7.66, 2.9], [8.59, 10.55, 5.92], [2.57, 6.53, 1.66], [7.83, 2.76, 5.66], [4.15, 8.13, 0.15], [4.38, 5.21, 7.24], [8.28, 8.54, 7.73], [10.42, 3.49, 6.61], [8.6, 7.96, 4.91], [3.93, 6.3, 9.57], [11.01, 9.81, 4.59], [4.2, 11.02, 3.32], [10.97, 4.0, 2.4], [9.0, 6.5, 0.85], [3.8, 8.49, 5.29], [2.96, 2.38, 3.2], [2.07, 3.53, 1.02], [4.61, 5.03, 1.14], [8.32, 4.7, 2.57], [3.46, 10.25, 9.54]], "Ti": [[7.05, 1.72, 1.01], [2.05, 5.77, 5.06], [0.94, 4.01, 10.64]], "W": [[0.81, 2.4, 6.59], [1.21, 2.77, 2.82], [4.31, 6.85, 1.38], [7.54, 8.92, 6.09], [8.8, 4.33, 7.08], [8.06, 9.26, 9.54], [4.76, 10.38, 8.3], [9.91, 8.57, 0.74]]}}, "density": {"method": "The volume that VASP's r²SCAN+rVV10 gave after the learned potential's quench.", "known_error": "It was 4% from the measured density (root mean square) in 45 oxide glasses and dense films.", "g_per_cm3": 6.85}, "thermal_conductivity": {"method": "Calculated by the harmonic theory of Allen and Feldman, in r²SCAN+rVV10 without spin, by our plane-wave PAW DFT code. That relaxed the cell's atoms again at its volume, to 0.003 eV/Å, and found its force constants by perturbation theory, at 500 eV and Γ. They were interpolated to 4×4×4 wavevectors, with the long-ranged forces of the Born charges. A mode's diffusivity sums its couplings to the others by the heat flux, and we gave that sum's delta function a Gaussian's standard deviation of 1.2 meV, which is four spacings of the lower half of the modes. The modes have Bose–Einstein statistics, and the structure is frozen at every temperature. Anharmonicity, the long free paths of sound waves, any electrons' heat and a film's interfaces are left out.", "known_error": "It usually reads low, and it failed its check on films. For about 55 bulk oxide glasses at room temperature, it gave a median 0.8 of the measured value, and 0.65 to 1.1 for eight in ten. About a quarter of those were measured as diffusivities, which we multiplied by our own heat capacities. For 19 oxide and nitride films the median was 0.8 too, but that range was 0.5 to 1.6, and it predicted the changes between one laboratory's films no better than assuming none. In–Zn and In–Ga–Zn oxides read 0.45 to 0.75, and no oxide of Hf or Zr could be checked. Other temperatures are nearly unchecked, and the cold values can be much lower still, as Si₃N₄'s was at 100 K.", "at_300_k_w_per_m_k": 0.582, "along_x_y_and_z_at_300_k_w_per_m_k": [0.639, 0.497, 0.61], "by_temperature_w_per_m_k": {"100 K": 0.295, "150 K": 0.398, "200 K": 0.477, "250 K": 0.537, "300 K": 0.582, "400 K": 0.641, "500 K": 0.676, "600 K": 0.698}}, "dielectric_response": {"method": "Perturbation theory in r²SCAN+rVV10 by our DFT code, on a shifted 2×2×2 mesh, with the ions' part from the harmonic modes at Γ. One soft mode can dominate that part in a cell.", "known_error": "These weren't themselves checked against measurements. In 356 oxide cells both constants were a median 2% above those of a method in VASP, whose static constant erred by about 25% against measured oxides. That one was 1.6 to 1.8 times too high for five of nine films with much La or Zr, and only 0.4 to 0.6 of the four highest measured constants, those of Nb₂O₅, SrTa₂O₆, LaLuO₃ and a bismuth borate.", "electronic_dielectric_constant": 3.88, "static_dielectric_constant": 15.4, "mean_born_charges_e": {"Ge": 3.88, "Hf": 4.9, "O": -2.22, "Ti": 4.16, "W": 6.06}}, "run_times": ["r²SCAN+rVV10 relaxation, perturbation theory with a field and Allen–Feldman sums in our DFT code (98 atoms): 966 s on 16 vCPUs (AMD EPYC)."]}